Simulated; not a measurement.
{"formula": "TiSe2", "space_group": "P-3m1", "property": "one free layer's structure and bands, and the energy to peel it off the crystal", "method": {"name": "r²SCAN+rVV10", "program": "dft", "known_error": "In our tests its exfoliation energies lay within the wide scatter of measurements for three crystals and 35% under the one measurement for a fourth, and of gapless layers only graphene has been compared, whose work function it put 0.3 eV too low."}, "notes": ["The layer's values leave out spin–orbit coupling.", "The shortest contact between the crystal's layers is Se–Se.", "The layer was relaxed with about 14 Å of vacuum between its images, keeping its symmetry, and wasn't tested for distortions or unstable vibrations. Its cell is converged to about 0.3% by its stress, with any steps made between relaxations in fixed cells.", "The space group and the ground state are the bulk crystal's, as are the sizes of the errors in the later notes, though their warnings about the method hold for the layer too."], "caution": "Some of these results are doubtful; see the notes after them.", "values": {"exfoliation_energy_meV_per_Å2": 21.8, "exfoliation_energy_meV_per_atom": 79, "layer_band_gap_eV": 0.0, "layer_band_overlap_eV": 0.23, "layer_work_function_eV": 5.46, "layer_magnetic_order": "none", "layer_thickness_between_outermost_nuclei_Å": 3.04, "layer_strain_when_freed_percent": 0.0, "layer_spacing_in_the_crystal_Å": 6.08, "shortest_contact_between_layers_Å": 3.66}, "structure": {"free_layer": {"layer_group_in_its_standard_setting": "p-3m1", "cell": {"a": 3.543, "b": 3.543, "gamma": 120.0}, "columns": ["element", "x", "y", "height_Å"], "atoms": [["Ti", 0.0, 0.0, 0.0], ["Se", 0.3333, 0.6667, -1.521], ["Se", 0.6667, 0.3333, 1.521]], "relaxed_in": "r²SCAN+rVV10"}, "bulk_crystal": {"cell": {"a": 3.543, "c": 6.083}, "sites": [["Ti", "1a", 0, 0, 0], ["Se", "2d", "1/3", "2/3", 0.2501]], "relaxed_in": "r²SCAN+rVV10", "starting_structure": "a guess, made by putting other elements into another crystal's structure, and relaxing or resizing it with learned potentials"}}, "ground_state": {"method": "r²SCAN+rVV10", "program": "dft", "energy_above_hull_meV_per_atom": 0, "magnetic_order": "none"}, "notes_on_the_results": {"notes": ["The layer's bands overlap only slightly, and the method makes gaps too narrow, so the real layer may have one.", "The remaining notes are on the crystal's structure and ground state.", "The crystal's relaxation began in space group P-3m1 with 9 atoms in the primitive cell, and ended within 0.03 Å of a smaller cell in that group.", "Only estimates put some other structures of this formula higher, so one may still be lower. They rest on stored DFT results in the DFT code's r²SCAN, shifted by a fit to the scale of the DFT code's r²SCAN+rVV10. Only the shift depends on structures that a learned potential relaxed."]}, "run_times": {"this_property": ["r²SCAN+rVV10 single point, 7 runs (3 atoms): from 6 s (256 k-points, cell with vacuum) to 30 s (2,816 k-points) on 4 vCPUs (AMD EPYC), summing to 1.9 min.", "r²SCAN+rVV10 single point (3 atoms, 2,816 k-points): 14 s on 16 vCPUs (AMD EPYC).", "r²SCAN+rVV10 relaxation in a fixed cell, 2 runs (3 atoms, 256 k-points, cell with vacuum): 9 s (2 steps) and 10 s (3 steps) on 4 vCPUs (AMD EPYC).", "r²SCAN+rVV10 single point with band energies, 2 runs (3 atoms, 256 k-points, cell with vacuum): 10 s (bands at 36 k-points) and 15 s (bands at 168 k-points) on 4 vCPUs (AMD EPYC).", "r²SCAN+rVV10 single point with band energies (3 atoms, 256 k-points, bands at 437 k-points, cell with vacuum): 10 s on 16 vCPUs (AMD EPYC).", "Together these used 17 vCPU-minutes."]}}